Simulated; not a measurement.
{"formula": "NiCu2Zn", "space_group": "P4/mmm", "property": "orbital make-up of the electronic states", "method": {"name": "r²SCAN, with Löwdin's projections of the states", "program": "our DFT code", "known_error": "In our tests on 61 crystals, our DFT code and VASP agreed within 0.05 eV on a centre and 1 point on a share nine times in ten, but another choice of orbitals often changes a share by 10 to 60% of itself, and typically moves a centre by 0.1 eV, or by 0.3 for an early metal's d and 0.7 for a metal's p."}, "notes": ["Our DFT code projects the states on free atoms' orbitals, made orthogonal by Löwdin's method, and our own script averages over energy, so counts and shares are approximate.", "A shell's centre is the mean energy of the middle 80% of its filled states, over all its element's atoms, and its marks are the means around their 10% and 90% points. Its count includes its share of the bonds, so a formally empty shell has one too.", "In our tests against measurement (in arXiv:1505.05245 and arXiv:2007.11150), r²SCAN put the d states of Zn and Cd 1.6 to 3.2 eV too high.", "Energies are from the Fermi level, and states are counted down to −12 eV, or −17 for Zn 3d. A shell may have gaps between its marks, so its centre is a mean and needn't be a level. Weight in a distant band can pull a mark far out, and the centre too.", "Densities of states are of both spins, and are converged to about 5%, except beside narrow peaks and in dips. Those at the Fermi level are averaged over about 0.1 eV, so beside a steep edge they take in its tail."], "caution": "Some of these results are doubtful; see the notes after them.", "values": {"filled_shells": {"Ni 3d": {"electrons_per_atom": 9.0, "centre_eV": -1.63, "lower_mark_eV": -3.6, "upper_mark_eV": -0.8}, "Cu 3d": {"electrons_per_atom": 9.8, "centre_eV": -3.21, "lower_mark_eV": -4.5, "upper_mark_eV": -1.8}, "Zn 3d": {"electrons_per_atom": 10.0, "centre_eV": -7.55, "lower_mark_eV": -7.8, "upper_mark_eV": -6.8}}, "states_at_the_fermi_level_per_eV_per_atom": 0.25, "mean_states_per_eV_per_atom_in_ranges_from_the_fermi_level": {"−1.5 to 0 eV": 1.24, "−0.3 to 0 eV": 0.24, "0 to 0.3 eV": 0.26, "0 to 1.5 eV": 0.31}, "shares_at_the_fermi_level_percent": {"Ni 3d": 37, "Cu 3d": 11, "Zn 3d": 1, "the rest": 51}, "states_at_the_fermi_level_per_eV_per_atom_of_its_element": {"Ni 3d": 0.37, "Cu 3d": 0.053, "Zn 3d": 0.009}}, "structure": {"cell": {"a": 3.543, "c": 3.665}, "sites": [["Ni", "1a", 0, 0, 0], ["Cu", "2e", 0, 0.5, 0.5], ["Zn", "1c", 0.5, 0.5, 0]], "relaxed_in": "r²SCAN", "starting_structure": "a measured one from the Crystallography Open Database"}, "ground_state": {"method": "r²SCAN", "program": "our DFT code", "energy_above_hull_meV_per_atom": 6, "magnetic_order": "none"}, "notes_on_the_results": {"notes": ["Within 1.5 eV of the Fermi level the density of states, per eV and atom and averaged over about 0.1 eV, is highest (3.68) at the lower end of that range. Within 1.5 eV of the Fermi level it is lowest (0.24) at −0.10 eV.", "The rest of the states lies in shells that aren't named, such as most elements' outer s, or in no orbital, as between the atoms. At the Fermi level it is so large that the named shells are a poor description. Most metals' empty p shells aren't projected on, so their neighbours' counts and shares take in part of that weight."]}, "run_times": {"this_property": ["Our DFT code, r²SCAN single point with density of states (4 atoms, 10×10×10 k-mesh, 6,498-point k-mesh for the density of states): 21 s on 4 vCPUs (AMD EPYC)."]}}